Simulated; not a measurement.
{"formula": "Ca3NiAu", "space_group": "C2/m", "property": "relaxed structure and formation energy", "method": {"name": "r²SCAN", "program": "dft", "known_error": "On alloys and other crystals with few anions or none in our tests, it missed measured formation enthalpies by 0.05 eV per atom and volumes by 1.5% on average. Its competing phases and elements may have used any of our builds. Put on one zero, their energies agreed within 0.13 meV per atom in nine of ten, but about one magnetic run in fifty ended in another state."}, "notes": ["A learned potential took the relaxation's first steps, and DFT finished it. No distortion of lower symmetry was looked for, except any that an order of spins or orbitals brings, so the crystal may be unstable against one.", "The values with spin–orbit coupling rest on a further run, with no atom moved. All the others leave it out.", "The hull is built from a list of measured and predicted phases of these elements, in the same method. Most of those were relaxed by a learned potential and then loosely by DFT, which in a few left the potential's cell as it was.", "In our tests the cohesive energies of 22 transition metals missed by 0.4 eV per atom on average, and a compound carries its elements' errors in proportion.", "The states at the Fermi level are averaged over about 0.1 eV.", "A label such as Ca1 counts that element's sites, in the structure's order.", "The formation energy is relative to fcc Ca, ferromagnetic fcc Ni and fcc Au.", "Our list of phases has no other structure of this formula, so none was compared."], "values": {"formation_energy_eV_per_atom": -0.376, "energy_above_hull_meV_per_atom": 61, "cohesive_energy_eV_per_atom": 3.24, "band_gap_eV": 0.0, "states_at_fermi_level_per_eV_per_atom": 0.66, "unenhanced_sommerfeld_coefficient_mJ_per_K2_per_mol_of_atoms": 1.56, "density_g_per_cm3": 4.73, "volume_Å3_per_atom": 26.4, "magnetic_order": "none", "formation_energy_with_spin_orbit_eV_per_atom": -0.382, "band_gap_with_spin_orbit_eV": 0.0, "states_at_fermi_level_with_spin_orbit_per_eV_per_atom": 0.68, "dimensions_of_bonding": 3, "is_polar": false, "nearest_neighbours_Å": {"Ni–Ni": 2.34, "Ca–Ni": 2.72, "Ca–Au": 3.03}, "neighbours": {"Ca1": "4 Au (2 at 3.03 and 2 at 3.25 Å), 1 Ni at 3.38 Å and 9 Ca at 3.48 to 4.02 Å", "Ca2": "3 Ni (1 at 2.99 and 2 at 3.04 Å), 3 Au (2 at 3.22 and 1 at 3.29 Å) and 6 Ca (2 at 3.54, 2 at 3.73 and 2 at 3.79 Å)", "Ca3": "3 Ni (1 at 2.72 and 2 at 2.86 Å), 1 Au at 3.04 Å and 10 Ca at 3.53 to 4.02 Å", "Ni": "2 Ni at 2.34 Å (119° apart) and 7 Ca at 2.72 to 3.38 Å", "Au": "8 Ca at 3.03 to 3.29 Å and 1 Au at 3.34 Å"}, "lowest_mixture_of_other_formulas": [{"formula": "Ca5Au2", "space_group": "C2/c", "share_of_atoms": 0.7, "formation_energy_eV_per_atom": -0.573, "structure_is_from": "the Materials Project"}, {"formula": "CaNi2", "space_group": "Fd-3m", "share_of_atoms": 0.3, "formation_energy_eV_per_atom": -0.121, "structure_is_from": "the Materials Project"}], "energy_above_that_mixture_meV_per_atom": 61}, "structure": {"cell": {"a": 15.811, "b": 4.023, "c": 8.306, "beta": 91.88}, "sites": [["Ca", "4i", 0.0548, 0, 0.1853], ["Ca", "4i", 0.242, 0, 0.8109], ["Ca", "4i", 0.3923, 0, 0.4372], ["Ni", "4i", 0.2209, 0, 0.4523], ["Au", "4i", 0.4029, 0, 0.073]], "relaxed_in": "r²SCAN", "before_relaxation": {"source": "a calculated one from the Alexandria database", "space_group": "C2/m", "cell": {"a": 15.863, "b": 4.039, "c": 8.365, "beta": 92.15}, "sites": [["Ca", "4i", 0.0542, 0, 0.1881], ["Ca", "4i", 0.2432, 0, 0.809], ["Ca", "4i", 0.3923, 0, 0.44], ["Ni", "4i", 0.2181, 0, 0.4468], ["Au", "4i", 0.4023, 0, 0.0745]]}}, "notes_on_the_results": {"notes": ["No lower state came from starting with parallel or opposed spins."]}, "run_times": {"relaxation_and_ground_state": ["The learned potential PET-OMat, first guess at the structure, which DFT may not use (10 atoms): 7 s on 4 vCPUs (Intel Xeon).", "r²SCAN single point, 4 runs (10 atoms): from 14 s (150 k-points, light settings) to 34 s (40 k-points, spin-polarised) on 4 vCPUs (AMD EPYC), summing to 79 s.", "r²SCAN single point, 9 runs: from 10 s (10 atoms, 144 k-points, spin-polarised, light settings) to 37 s (20 atoms, 72 k-points, spin-polarised, light settings) on 16 vCPUs (AMD EPYC), summing to 2.9 min.", "r²SCAN relaxation (10 atoms, 162 k-points, 5 steps): 20 s on 16 vCPUs (AMD EPYC).", "r²SCAN single point with band energies (10 atoms, 200 k-points, bands at 239 k-points): 19 s on 16 vCPUs (AMD EPYC).", "r²SCAN single point with density of states (10 atoms, 80 k-points, 640-point k-mesh for the density of states): 12 s on 16 vCPUs (AMD EPYC).", "r²SCAN+SOC single point with density of states (10 atoms, 80 k-points, 640-point k-mesh for the density of states): 62 s on 16 vCPUs (AMD EPYC).", "Together these used 81 vCPU-minutes."]}}